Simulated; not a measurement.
{"material": "amorphous Ba₀.₉Hf₀.₁O₁.₁ on Ge", "family": "amorphous insulators on silicon, germanium and other cubic channels", "design": {"channel": "Ge", "host": "Ba", "guest": "Hf", "share": 0.1, "nitrogen": 0}, "what": "one periodic stack of amorphous Ba₀.₉Hf₀.₁O₁.₁ and Ge(001), with two interfaces", "formula": "Ba47Hf5Ge88O73", "method": "A stack is periodic, with two abrupt interfaces on Ge(001), and has no native oxide, interlayer, hydrogen or fixed charge. The insulator has just enough extra anions to take the electrons of the faces' cut bonds. The insulator was melted and quenched between the faces by the learned potential PET-MAD, with every mass set to 25 u, under restraints that keep the channel whole, its back bonds free of anions, the anions apart and the film unpolarised. Then r²SCAN relaxed it for up to about eight steps at one k-point, with the channel's inner planes held, and lined up the two sides by the potentials at their atoms. The insulator's edges are medians over 6 cells of the glass alone, which PET-MAD quenched and r²SCAN relaxed. They are from PBE0 with 1/ε∞ of exact exchange, in one snapshot of PET-MAD's zero-point and 300 K vibrations. The channel's edges are HSE06's at r²SCAN's lattice, with the valence edge raised as spin–orbit coupling raises r²SCAN's. The code is our DFT code, but for the channel's lattice and spin–orbit shift and the glass's ε∞, which are VASP's.", "check_against_measurements": {"summary": "This method failed its check, against internal photoemission from one group on 12 channels and photoemission from seven groups on silicon. Between channels, a change in the insulator's conduction edge over the channel's valence edge was 0.68 eV off (root mean square), where 0.5 was allowed and predicting no change gives 0.70. A change of insulator was 0.69 eV off for electrons, against 0.64, and 0.87 for holes, against 0.92. Without silica, both were about twice as far off as predicting no change. Against internal photoemission, the conduction edges of insulators other than silica lay 0.5 eV too low on silicon, on average, and 0.5 eV too high on germanium. Barriers for holes were 0.7 eV too high on average, and Al₂O₃'s and HfO₂'s on silicon 0.9 to 2.3 eV too high. Nine of the alloy channels weren't compared, SiGe among them. The channel's gap, which the barrier for electrons subtracts, is unchecked, as are the density, the permittivity and the bonds.", "properties": {}}, "caveats": ["The potential feels no long-range field, and it sets where the ions near the interface end up, and so the interface's dipole. Melting eight pairs again in r²SCAN moved their mean barriers by up to 0.7 eV, and the standard errors leave that out.", "A stack has a gap if r²SCAN gives it over 0.3 eV at its one k-point. The others are averaged in, and the mean is unsound if they are the majority.", "By our own rule, a cell is partly crystallised if its cations' strongest Bragg peak is over half a perfect crystal's. Glassy ones have 0.15 to 0.4 of it, and some lie between.", "The hybrid's gaps of these glasses can miss those of real films by about 2 eV either way. Silica's is 9.9 eV against a measured 8.9 (Afanas'ev and Stesmans, 2000)."], "this_stack": {"electron_barrier_ev": 1.724, "hole_barrier_ev": 1.76, "r2scan_gap_at_one_k_point_ev": 0.867}, "mean_of_all_stacks": {"electron_barrier_ev": 1.924, "hole_barrier_ev": 1.56, "percent_with_a_gap": 90.0}, "partly_crystallised": false, "strongest_bragg_peak_of_the_cations": 0.195, "mean_atom_of_the_channel_faces": {"bonds_to_insulator_anions": 2.0, "bonds_to_insulator_cations": 0.0, "bonds_along_the_face": 0.0, "share_with_under_four_bonds": 0.0}, "largest_force_left_ev_angstrom": 0.298, "quench_ps": 13.8, "structure_from_learned_potential": {"lattice_angstrom": [[11.361, 0.0, 0.0], [0.0, 11.361, 0.0], [0.0, 0.0, 37.701]], "sites_fractional": [["Ge", 0.9779, 0.9889, 0.3733], ["Ge", 0.2679, 0.2704, 0.3729], ["Ge", 0.01, 0.5247, 0.3807], ["Ge", 0.228, 0.7272, 0.3786], ["Ge", 0.5207, 0.0224, 0.3824], ["Ge", 0.7291, 0.2381, 0.3848], ["Ge", 0.4926, 0.4794, 0.3792], ["Ge", 0.7683, 0.77, 0.3776], ["Ge", 0.1181, 0.3833, 0.3408], ["Ge", 0.3793, 0.1211, 0.3401], ["Ge", 0.1258, 0.8737, 0.34], ["Ge", 0.3767, 0.6228, 0.3421], ["Ge", 0.6311, 0.373, 0.3415], ["Ge", 0.8623, 0.1319, 0.3408], ["Ge", 0.6249, 0.8816, 0.3419], ["Ge", 0.8746, 0.6277, 0.3402], ["Ge", 0.9969, 0.2514, 0.3034], ["Ge", 0.251, 0.9991, 0.3024], ["Ge", 0.0004, 0.7502, 0.3018], ["Ge", 0.2505, 0.5013, 0.3025], ["Ge", 0.503, 0.2501, 0.3025], ["Ge", 0.7476, 0.0018, 0.3019], ["Ge", 0.4995, 0.7521, 0.304], ["Ge", 0.7511, 0.5001, 0.303], ["Ge", 0.125, 0.125, 0.2637], ["Ge", 0.375, 0.375, 0.2637], ["Ge", 0.125, 0.625, 0.2637], ["Ge", 0.375, 0.875, 0.2637], ["Ge", 0.625, 0.125, 0.2637], ["Ge", 0.875, 0.375, 0.2637], ["Ge", 0.625, 0.625, 0.2637], ["Ge", 0.875, 0.875, 0.2637], ["Ge", 0.0, 0.0, 0.226], ["Ge", 0.25, 0.25, 0.226], ["Ge", 0.0, 0.5, 0.226], ["Ge", 0.25, 0.75, 0.226], ["Ge", 0.5, 0.0, 0.226], ["Ge", 0.75, 0.25, 0.226], ["Ge", 0.5, 0.5, 0.226], ["Ge", 0.75, 0.75, 0.226], ["Ge", 0.125, 0.375, 0.1883], ["Ge", 0.375, 0.125, 0.1883], ["Ge", 0.125, 0.875, 0.1883], ["Ge", 0.375, 0.625, 0.1883], ["Ge", 0.625, 0.375, 0.1883], ["Ge", 0.875, 0.125, 0.1883], ["Ge", 0.625, 0.875, 0.1883], ["Ge", 0.875, 0.625, 0.1883], ["Ge", 0.0, 0.25, 0.1507], ["Ge", 0.25, 0.0, 0.1507], ["Ge", 0.0, 0.75, 0.1507], ["Ge", 0.25, 0.5, 0.1507], ["Ge", 0.5, 0.25, 0.1507], ["Ge", 0.75, 0.0, 0.1507], ["Ge", 0.5, 0.75, 0.1507], ["Ge", 0.75, 0.5, 0.1507], ["Ge", 0.125, 0.125, 0.113], ["Ge", 0.375, 0.375, 0.113], ["Ge", 0.125, 0.625, 0.113], ["Ge", 0.375, 0.875, 0.113], ["Ge", 0.625, 0.125, 0.113], ["Ge", 0.875, 0.375, 0.113], ["Ge", 0.625, 0.625, 0.113], ["Ge", 0.875, 0.875, 0.113], ["Ge", 0.0025, 0.9977, 0.0729], ["Ge", 0.2504, 0.2476, 0.0747], ["Ge", 0.0034, 0.4999, 0.0758], ["Ge", 0.2499, 0.7495, 0.0737], ["Ge", 0.5004, 0.0017, 0.074], ["Ge", 0.7508, 0.2462, 0.074], ["Ge", 0.5007, 0.5008, 0.074], ["Ge", 0.7476, 0.7514, 0.0755], ["Ge", 0.1281, 0.3764, 0.0379], ["Ge", 0.3716, 0.1219, 0.0356], ["Ge", 0.1253, 0.8686, 0.0337], ["Ge", 0.3777, 0.6282, 0.0354], ["Ge", 0.6255, 0.3724, 0.0368], ["Ge", 0.8732, 0.1199, 0.0346], ["Ge", 0.6266, 0.8757, 0.0363], ["Ge", 0.8782, 0.6281, 0.0405], ["Ge", 0.9851, 0.2689, 0.001], ["Ge", 0.264, 0.9808, 0.9961], ["Ge", 0.9823, 0.7525, 0.9977], ["Ge", 0.2662, 0.487, 0.9993], ["Ge", 0.4847, 0.2635, 0.9991], ["Ge", 0.7667, 0.9752, 0.996], ["Ge", 0.4906, 0.7671, 0.9975], ["Ge", 0.7699, 0.4905, 0.0041], ["Ba", 0.7746, 0.7505, 0.9241], ["Ba", 0.4692, 0.6093, 0.6434], ["O", 0.2177, 0.5487, 0.6579], ["O", 0.2235, 0.8863, 0.5774], ["O", 0.8638, 0.2465, 0.7767], ["O", 0.0645, 0.7169, 0.7086], ["O", 0.1081, 0.1083, 0.7025], ["Ba", 0.3782, 0.6719, 0.5519], ["O", 0.5425, 0.739, 0.9545], ["O", 0.2357, 0.2208, 0.4161], ["Ba", 0.1665, 0.8019, 0.7702], ["Ba", 0.5008, 0.9914, 0.9321], ["O", 0.7324, 0.9907, 0.5056], ["O", 0.8724, 0.376, 0.9898], ["Hf", 0.0747, 0.7823, 0.5834], ["O", 0.7032, 0.5199, 0.7239], ["O", 0.0919, 0.2201, 0.6099], ["O", 0.995, 0.6869, 0.9567], ["O", 0.1007, 0.9034, 0.4812], ["Ba", 0.0208, 0.262, 0.438], ["O", 0.5613, 0.7377, 0.5945], ["Ba", 0.7768, 0.7205, 0.7484], ["O", 0.0964, 0.4236, 0.8773], ["O", 0.2404, 0.1922, 0.873], ["O", 0.9765, 0.1939, 0.4999], ["O", 0.7319, 0.7799, 0.8567], ["Ba", 0.8683, 0.9484, 0.8346], ["O", 0.1377, 0.6626, 0.5479], ["O", 0.5736, 0.7339, 0.7754], ["Ba", 0.4877, 0.5216, 0.7464], ["Ba", 0.9747, 0.5973, 0.8421], ["O", 0.4882, 0.7612, 0.5003], ["O", 0.3779, 0.3735, 0.3887], ["O", 0.9624, 0.9071, 0.5686], ["Hf", 0.6838, 0.4201, 0.6783], ["O", 0.8712, 0.0547, 0.6512], ["Ba", 0.4369, 0.9356, 0.6063], ["O", 0.9616, 0.1589, 0.8636], ["O", 0.2283, 0.0382, 0.9543], ["O", 0.9366, 0.9218, 0.7688], ["Ba", 0.6081, 0.4293, 0.9224], ["O", 0.1297, 0.3076, 0.8067], ["O", 0.9197, 0.663, 0.5902], ["O", 0.3086, 0.6876, 0.7238], ["O", 0.3511, 0.363, 0.7678], ["Ba", 0.1135, 0.6955, 0.4772], ["O", 0.0178, 0.049, 0.4141], ["Hf", 0.0958, 0.2667, 0.8551], ["Ba", 0.4303, 0.26, 0.4492], ["O", 0.7816, 0.4763, 0.8819], ["O", 0.4829, 0.0829, 0.7378], ["O", 0.7231, 0.7293, 0.42], ["Ba", 0.3647, 0.224, 0.7043], ["O", 0.8924, 0.6804, 0.4955], ["Ba", 0.2357, 0.9934, 0.435], ["Ba", 0.9571, 0.5828, 0.6561], ["O", 0.4059, 0.8712, 0.884], ["Ba", 0.9802, 0.0279, 0.9297], ["Ba", 0.5467, 0.876, 0.8291], ["Ba", 0.9728, 0.4749, 0.9332], ["O", 0.2788, 0.7728, 0.42], ["O", 0.3476, 0.8133, 0.6599], ["Ba", 0.7398, 0.8123, 0.6334], ["O", 0.1175, 0.6293, 0.3958], ["O", 0.6599, 0.9984, 0.6024], ["O", 0.7265, 0.9957, 0.9514], ["Ba", 0.8856, 0.9138, 0.4611], ["Ba", 0.8659, 0.0979, 0.5868], ["O", 0.6424, 0.078, 0.8184], ["Ba", 0.2867, 0.3463, 0.6163], ["Ba", 0.7627, 0.7993, 0.542], ["O", 0.3851, 0.384, 0.988], ["O", 0.7019, 0.8735, 0.6996], ["Ba", 0.2995, 0.4661, 0.8297], ["O", 0.5396, 0.5031, 0.423], ["O", 0.1645, 0.6225, 0.8095], ["Ba", 0.0643, 0.1263, 0.7682], ["Ba", 0.9583, 0.5164, 0.5426], ["O", 0.3373, 0.1148, 0.4886], ["Ba", 0.3573, 0.6768, 0.9146], ["Ba", 0.5124, 0.9746, 0.4988], ["Ba", 0.658, 0.4726, 0.5838], ["O", 0.506, 0.2181, 0.9548], ["O", 0.5118, 0.4074, 0.6796], ["Ba", 0.6465, 0.1249, 0.6564], ["O", 0.0901, 0.7798, 0.638], ["O", 0.8927, 0.5306, 0.7834], ["Ba", 0.17, 0.0326, 0.638], ["O", 0.74, 0.5509, 0.9627], ["O", 0.4687, 0.5301, 0.8783], ["Ba", 0.1416, 0.0568, 0.5279], ["O", 0.6669, 0.4025, 0.7898], ["O", 0.7331, 0.283, 0.7119], ["O", 0.878, 0.8776, 0.3902], ["O", 0.8859, 0.8741, 0.9842], ["Ba", 0.2116, 0.959, 0.8646], ["O", 0.0386, 0.2451, 0.9579], ["O", 0.6038, 0.1486, 0.3988], ["O", 0.9392, 0.4302, 0.7129], ["Ba", 0.7079, 0.0935, 0.752], ["Ba", 0.9539, 0.9226, 0.6985], ["Ba", 0.7698, 0.2173, 0.4968], ["Ba", 0.4785, 0.8611, 0.7208], ["Ba", 0.4967, 0.7297, 0.4357], ["O", 0.4343, 0.4846, 0.5875], ["Ba", 0.1106, 0.4889, 0.7514], ["O", 0.7407, 0.3218, 0.6353], ["O", 0.003, 0.8794, 0.8824], ["Hf", 0.8063, 0.4005, 0.7539], ["Ba", 0.7672, 0.5343, 0.4564], ["Ba", 0.6478, 0.5776, 0.8344], ["Hf", 0.2143, 0.7073, 0.6781], ["Ba", 0.4015, 0.1615, 0.7977], ["O", 0.3741, 0.1383, 0.6407], ["O", 0.9594, 0.48, 0.4221], ["O", 0.2166, 0.5086, 0.9561], ["O", 0.7133, 0.5707, 0.6498], ["Ba", 0.2582, 0.2689, 0.937], ["O", 0.4752, 0.9708, 0.4241], ["O", 0.7575, 0.427, 0.5234], ["O", 0.7807, 0.2782, 0.4269], ["Ba", 0.763, 0.2654, 0.8364], ["O", 0.2452, 0.9953, 0.7995], ["O", 0.379, 0.8757, 0.9831], ["Ba", 0.96, 0.2517, 0.6691]]}, "structure_after_r2scan": {"lattice_angstrom": [[11.361, 0.0, 0.0], [0.0, 11.361, 0.0], [0.0, 0.0, 37.701]], "sites_fractional": [["Ge", 0.9813, 0.9877, 0.3715], ["Ge", 0.276, 0.27, 0.3741], ["Ge", 0.0129, 0.5228, 0.3788], ["Ge", 0.232, 0.7253, 0.3775], ["Ge", 0.5195, 0.0219, 0.3762], ["Ge", 0.7333, 0.2351, 0.3805], ["Ge", 0.4902, 0.4817, 0.3786], ["Ge", 0.7695, 0.7687, 0.376], ["Ge", 0.1238, 0.3798, 0.3411], ["Ge", 0.3803, 0.1271, 0.3373], ["Ge", 0.13, 0.8735, 0.3396], ["Ge", 0.3758, 0.6199, 0.3407], ["Ge", 0.6297, 0.3758, 0.3409], ["Ge", 0.8682, 0.1295, 0.3385], ["Ge", 0.6258, 0.8762, 0.3398], ["Ge", 0.8755, 0.6256, 0.3394], ["Ge", 0.0004, 0.2524, 0.3022], ["Ge", 0.2517, 0.0004, 0.3014], ["Ge", 0.0015, 0.7506, 0.3015], ["Ge", 0.25, 0.4996, 0.3016], ["Ge", 0.5051, 0.2535, 0.301], ["Ge", 0.7482, 0.0003, 0.3009], ["Ge", 0.4984, 0.7497, 0.3025], ["Ge", 0.7511, 0.5002, 0.3019], ["Ge", 0.125, 0.125, 0.2637], ["Ge", 0.375, 0.375, 0.2637], ["Ge", 0.125, 0.625, 0.2637], ["Ge", 0.375, 0.875, 0.2637], ["Ge", 0.625, 0.125, 0.2637], ["Ge", 0.875, 0.375, 0.2637], ["Ge", 0.625, 0.625, 0.2637], ["Ge", 0.875, 0.875, 0.2637], ["Ge", 0.0, 0.0, 0.226], ["Ge", 0.25, 0.25, 0.226], ["Ge", 0.0, 0.5, 0.226], ["Ge", 0.25, 0.75, 0.226], ["Ge", 0.5, 0.0, 0.226], ["Ge", 0.75, 0.25, 0.226], ["Ge", 0.5, 0.5, 0.226], ["Ge", 0.75, 0.75, 0.226], ["Ge", 0.125, 0.375, 0.1883], ["Ge", 0.375, 0.125, 0.1883], ["Ge", 0.125, 0.875, 0.1883], ["Ge", 0.375, 0.625, 0.1883], ["Ge", 0.625, 0.375, 0.1883], ["Ge", 0.875, 0.125, 0.1883], ["Ge", 0.625, 0.875, 0.1883], ["Ge", 0.875, 0.625, 0.1883], ["Ge", 0.0, 0.25, 0.1507], ["Ge", 0.25, 0.0, 0.1507], ["Ge", 0.0, 0.75, 0.1507], ["Ge", 0.25, 0.5, 0.1507], ["Ge", 0.5, 0.25, 0.1507], ["Ge", 0.75, 0.0, 0.1507], ["Ge", 0.5, 0.75, 0.1507], ["Ge", 0.75, 0.5, 0.1507], ["Ge", 0.125, 0.125, 0.113], ["Ge", 0.375, 0.375, 0.113], ["Ge", 0.125, 0.625, 0.113], ["Ge", 0.375, 0.875, 0.113], ["Ge", 0.625, 0.125, 0.113], ["Ge", 0.875, 0.375, 0.113], ["Ge", 0.625, 0.625, 0.113], ["Ge", 0.875, 0.875, 0.113], ["Ge", 0.0009, 0.9985, 0.0736], ["Ge", 0.2507, 0.2481, 0.0754], ["Ge", 0.0012, 0.5013, 0.0763], ["Ge", 0.2493, 0.7504, 0.0739], ["Ge", 0.4997, 0.0016, 0.0748], ["Ge", 0.7494, 0.2481, 0.0739], ["Ge", 0.5005, 0.4995, 0.074], ["Ge", 0.748, 0.7503, 0.0761], ["Ge", 0.1269, 0.3768, 0.0392], ["Ge", 0.3721, 0.1227, 0.0365], ["Ge", 0.1236, 0.8719, 0.0343], ["Ge", 0.3751, 0.6255, 0.0357], ["Ge", 0.6238, 0.3727, 0.0354], ["Ge", 0.8718, 0.1198, 0.0353], ["Ge", 0.6238, 0.8733, 0.0377], ["Ge", 0.8755, 0.6274, 0.04], ["Ge", 0.9869, 0.2682, 0.0026], ["Ge", 0.2642, 0.9849, 0.9969], ["Ge", 0.9797, 0.7569, 0.9989], ["Ge", 0.2641, 0.4828, 0.9996], ["Ge", 0.4808, 0.2613, 0.9982], ["Ge", 0.7615, 0.9742, 0.9976], ["Ge", 0.487, 0.7671, 0.9988], ["Ge", 0.77, 0.4893, 0.0024], ["Ba", 0.7824, 0.7543, 0.9221], ["Ba", 0.4365, 0.5784, 0.6419], ["O", 0.187, 0.5247, 0.659], ["O", 0.2081, 0.8666, 0.5769], ["O", 0.8381, 0.2214, 0.773], ["O", 0.0272, 0.6915, 0.7068], ["O", 0.0813, 0.0856, 0.7018], ["Ba", 0.3679, 0.6499, 0.5489], ["O", 0.5364, 0.739, 0.9558], ["O", 0.2406, 0.2084, 0.4154], ["Ba", 0.1318, 0.7837, 0.7709], ["Ba", 0.4877, 0.9827, 0.9321], ["O", 0.7267, 0.985, 0.5046], ["O", 0.8742, 0.374, 0.9906], ["Hf", 0.0587, 0.7612, 0.5818], ["O", 0.6795, 0.493, 0.719], ["O", 0.0623, 0.1985, 0.6083], ["O", 0.0004, 0.6895, 0.9587], ["O", 0.0875, 0.885, 0.4792], ["Ba", 0.0256, 0.2581, 0.4358], ["O", 0.5216, 0.7169, 0.5958], ["Ba", 0.7532, 0.6927, 0.7455], ["O", 0.0977, 0.391, 0.8842], ["O", 0.2302, 0.1727, 0.867], ["O", 0.9761, 0.1803, 0.4955], ["O", 0.7081, 0.7601, 0.8568], ["Ba", 0.8434, 0.9268, 0.8342], ["O", 0.1246, 0.644, 0.546], ["O", 0.5518, 0.6967, 0.7753], ["Ba", 0.468, 0.4826, 0.7462], ["Ba", 0.9527, 0.5306, 0.837], ["O", 0.5004, 0.7588, 0.5035], ["O", 0.3866, 0.3687, 0.3918], ["O", 0.955, 0.8919, 0.5654], ["Hf", 0.654, 0.391, 0.6744], ["O", 0.8428, 0.0268, 0.6474], ["Ba", 0.4018, 0.907, 0.6108], ["O", 0.9441, 0.1416, 0.8648], ["O", 0.2378, 0.0409, 0.9545], ["O", 0.9068, 0.9102, 0.7663], ["Ba", 0.6105, 0.4145, 0.921], ["O", 0.0754, 0.3204, 0.8101], ["O", 0.9023, 0.6494, 0.5866], ["O", 0.2687, 0.6612, 0.7258], ["O", 0.3195, 0.3266, 0.7688], ["Ba", 0.1005, 0.6772, 0.4747], ["O", 0.0174, 0.045, 0.4129], ["Hf", 0.0783, 0.2476, 0.8561], ["Ba", 0.4456, 0.2072, 0.4472], ["O", 0.7666, 0.4348, 0.8747], ["O", 0.4534, 0.0479, 0.7389], ["O", 0.73, 0.7337, 0.4193], ["Ba", 0.332, 0.1897, 0.7051], ["O", 0.8851, 0.6611, 0.4929], ["Ba", 0.2307, 0.9796, 0.4364], ["Ba", 0.9307, 0.5611, 0.6539], ["O", 0.3849, 0.8583, 0.8851], ["Ba", 0.9483, 0.0438, 0.9303], ["Ba", 0.5228, 0.8474, 0.8294], ["Ba", 0.9842, 0.4768, 0.9363], ["O", 0.2845, 0.7652, 0.4191], ["O", 0.3225, 0.7829, 0.6622], ["Ba", 0.7058, 0.7849, 0.629], ["O", 0.1161, 0.6318, 0.3932], ["O", 0.6278, 0.978, 0.5945], ["O", 0.718, 0.0006, 0.9537], ["Ba", 0.8777, 0.9087, 0.4579], ["Ba", 0.8418, 0.0791, 0.5838], ["O", 0.6226, 0.0454, 0.818], ["Ba", 0.2613, 0.3186, 0.6155], ["Ba", 0.764, 0.7771, 0.5372], ["O", 0.3781, 0.3781, 0.9872], ["O", 0.6713, 0.847, 0.6958], ["Ba", 0.2793, 0.4484, 0.8288], ["O", 0.545, 0.528, 0.4191], ["O", 0.1406, 0.6038, 0.8094], ["Ba", 0.0392, 0.1127, 0.7679], ["Ba", 0.9459, 0.4947, 0.5407], ["O", 0.3474, 0.0811, 0.4898], ["Ba", 0.3593, 0.6604, 0.9165], ["Ba", 0.5144, 0.9651, 0.522], ["Ba", 0.6342, 0.4399, 0.5808], ["O", 0.5033, 0.2152, 0.9543], ["O", 0.4827, 0.3778, 0.678], ["Ba", 0.6193, 0.0945, 0.6526], ["O", 0.0709, 0.7574, 0.6363], ["O", 0.862, 0.5082, 0.7783], ["Ba", 0.1344, 0.0111, 0.6365], ["O", 0.7462, 0.5432, 0.9597], ["O", 0.4573, 0.5075, 0.8779], ["Ba", 0.1265, 0.031, 0.5278], ["O", 0.6405, 0.3762, 0.7854], ["O", 0.7097, 0.2554, 0.7076], ["O", 0.8792, 0.8773, 0.3864], ["O", 0.8795, 0.8742, 0.9852], ["Ba", 0.1829, 0.94, 0.8681], ["O", 0.0438, 0.2451, 0.96], ["O", 0.6162, 0.1361, 0.3934], ["O", 0.9191, 0.4017, 0.7105], ["Ba", 0.681, 0.0659, 0.7503], ["Ba", 0.9214, 0.9, 0.6972], ["Ba", 0.769, 0.2061, 0.4919], ["Ba", 0.451, 0.8264, 0.7216], ["Ba", 0.5048, 0.7522, 0.4383], ["O", 0.4099, 0.4572, 0.5848], ["Ba", 0.0904, 0.4741, 0.7475], ["O", 0.7086, 0.2903, 0.6313], ["O", 0.9559, 0.8776, 0.8899], ["Hf", 0.7826, 0.3744, 0.7494], ["Ba", 0.7617, 0.525, 0.4519], ["Ba", 0.6302, 0.5544, 0.8318], ["Hf", 0.1835, 0.6835, 0.6788], ["Ba", 0.3781, 0.1294, 0.7997], ["O", 0.3408, 0.1167, 0.6405], ["O", 0.9644, 0.4772, 0.4203], ["O", 0.2139, 0.5082, 0.9568], ["O", 0.6843, 0.5387, 0.6447], ["Ba", 0.2569, 0.2679, 0.9327], ["O", 0.4617, 0.9807, 0.417], ["O", 0.7481, 0.408, 0.5208], ["O", 0.7829, 0.2764, 0.4226], ["Ba", 0.7413, 0.2407, 0.8331], ["O", 0.2054, 0.9745, 0.8025], ["O", 0.3768, 0.8766, 0.9857], ["Ba", 0.9306, 0.2265, 0.6679]]}, "definitions": "The barrier for holes is the channel's valence edge less the insulator's, and that for electrons is the insulator's conduction edge less the channel's. By our own rule, the glass's valence edge passes over one filled level for every 20 anions, which in oxides usually puts it 0.2 to 0.7 eV under the highest, and with nitrogen can put it further. Its conduction edge passes over up to as many empty levels that are spread over fewer than ten atoms.", "run_times": ["r²SCAN and HSE06 on the channel's crystal in our DFT code (8 atoms): 44 s on 16 vCPUs (Intel Xeon).", "melt, quench and vibrations of the glass with PET-MAD, 6 runs (90 atoms): 1,474 to 1,768 s each on 4 vCPUs (AMD EPYC).", "r²SCAN relaxation of the glass in our DFT code, 6 runs (90 atoms): 145 to 684 s each on 16 vCPUs (AMD EPYC).", "levels of the glass in our DFT code, once with HSE06 and twice with dielectric-dependent PBE0, 6 runs (90 atoms): 370 to 619 s each on 16 vCPUs (AMD EPYC, Intel Xeon).", "melt and quench of the insulator on the channel with PET-MAD, 10 runs (213 atoms): 721 to 1,170 s each on 16 vCPUs (AMD EPYC).", "r²SCAN relaxation of the stack in our DFT code, 10 runs (213 atoms): 396 to 1,204 s each on 16 vCPUs (AMD EPYC, Intel Xeon)."]}